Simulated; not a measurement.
{"subject": "Diffusion of H along the coincidence interface of Al(111) with Ti-terminated TiN(111)", "series": ["Solutes and the host's own atoms diffusing along the coincidence interface of Al(111) with Ti-terminated TiN(111), in which the moving element changes", "Diffusion of H along interfaces of Al (fcc), in which the liner or cap changes"], "method": "Plane-wave PAW r²SCAN, at a cutoff of 510 eV, with no spin–orbit coupling, zero-point energy, tunnelling or entropy. The periodic cell has 161 sites and one defect, 10.2 Å from its images. Its size is fixed, as are the atoms at its second interface, 13.9 Å away through the Al and 9.6 Å on the other side. The perfect crystal's cell has 108 sites, and meshes that are about as dense. A learned potential proposed the defect's forms and the hops between them, some of several atoms at once, from 4.5 Å into the Al, where heights are negative, to 1.0 Å beyond the interface. The guest wasn't tried on the sites of the TiN or inside that, where it may lie lower. An optimiser of ours then relaxed on r²SCAN's forces the forms that might be lowest, and the forms and saddles of the lowest routes, aiming at 0.03 eV/Å, on 4 k-points and with a Gaussian smearing of 0.25 eV. Those runs had no spin. Hops in which atoms pass from site to site in a ring round the cell were left out. Each relaxed hop was traced from end to end, in steps that move no atom by more than about 0.7 Å, so a short one may have no points but its ends and its top. No frequencies were calculated. Each energy is a single point on 28 k-points, with a search for lower electronic states, extrapolated from a smearing of 0.15 eV. There the program solves a few k-points and interpolates to the rest, and the search's trials take a coarser mesh. The other methods are such single points on r²SCAN's deciding structures, on 28 k-points, scaled to their own volume of Al: PBEsol (480 eV, lengths × 1.0048) and RPBE (480 eV, lengths × 1.0177). Lengths, charges and moments are r²SCAN's. A route is a chain of hops that carries H on without end, at least partly along the named direction, and its migration barrier is its highest point over that defect's lowest form. Each activation energy counts from the lowest state in its own cell, so where the interface binds the mover it can have a higher one than the crystal and still carry more. An activation energy adds the cost of forming that defect from the lowest state of H in the same cell, with the host's atoms taken from or given to the perfect crystal. H was made to travel only as an interstitial.", "known_errors": "In random cases without a gap, a second search, twice as hard and on another potential, changed the easiest direction's value by 0.03 eV on average (2% of the mean value), and by over 0.1 eV in 4 of 32, and the other direction's by 0.02 eV on average (1% of the mean value), and by over 0.1 eV in 3 of 32. In tests, mostly of metals' grain boundaries, a new search in a cell of about twice the area changed the easiest direction's value by 0.15 eV on average (8% of the mean value), and by over 0.1 eV in 7 of 12, and the other direction's by 0.13 eV on average (6% of the mean value), and by over 0.1 eV in 3 of 11. One ordered boundary or interface at 0 K isn't a real one, which is more disordered and has many routes.", "lab_check": "This sort missed its lab check, of activation energies along wires' interfaces. Differences between liners or caps were off by 0.39 eV, or 128% of their measured size. Real liners and caps are often amorphous, and ours are crystals.", "clean_interface": {"method": "r²SCAN", "surface_cells_of_wire_and_partner": [13, 12], "angle_between_their_shortest_lattice_vectors_deg": 16.1, "wire_strain_percent": 0, "partner_principal_strains_percent": [-1.7, -1.7], "wire_thickness_A": 13.9, "partner_thickness_A": 9.6, "wire_atoms_in_a_full_layer": 13, "wire_atoms_added_at_the_interface": -1, "wires_outer_layers": [{"atoms": 12, "spacing_from_the_partners_first_layer_A": 2.22}], "pairs_across_the_interface": {"Al-N": {"shortest_A": 3.73}, "Al-Ti": {"shortest_A": 2.75, "within_3.37_A": {"pairs_per_nm2": 40.1, "mean_A": 2.79}}}, "work_of_parting_one_layer_within_the_wire_J_m2": 1.79, "found_by": "learned potentials' searches over translations and the number of the wire's atoms, with the lowest forms relaxed in r²SCAN. The orientation and termination were chosen, and the interface was kept sharp."}, "in_the_perfect_crystal": [{"defect": "H on a site", "searched": {"PET-MAD": {"starts": 5, "forms": 1}, "r²SCAN": {"forms": 1}}, "forms": [{"form": "A", "H": {"neighbours_A": {"Al": [1.84, 1.84, 1.84]}, "next_atom_beyond_those_A": 3.19, "Voronoi_volume_A3": 13.8, "from_the_nearest_Al_site_A": 1.54}, "over_the_lowest_form_eV": {"r²SCAN": 0.0}}], "lowest_form_over_the_lowest_state_of_H_here_eV": {"r²SCAN": 0.32, "PBEsol": 0.42, "RPBE": 0.3}}, {"defect": "H as an interstitial", "searched": {"PET-MAD": {"starts": 23, "forms": 2, "paths": 7}, "r²SCAN": {"forms": 2, "paths": 2, "further_tops_looked_at": 1}}, "forms": [{"form": "A", "H": {"neighbours_A": {"Al": [1.84, 1.85, 1.85, 1.85]}, "next_atom_beyond_those_A": 3.3, "Voronoi_volume_A3": 9.8}, "over_the_lowest_form_eV": {"r²SCAN": 0.0}}], "lowest_form_over_the_lowest_state_of_H_here_eV": {"r²SCAN": 0.0, "PBEsol": 0.0, "RPBE": 0.0}, "main_hops": [{"hop": 1, "between_forms": ["A", "A"], "atoms_that_move_A": [["H", 1.99]], "H_at_the_top": {"neighbours_A": {"Al": [1.78, 1.78, 1.78]}, "next_atom_beyond_those_A": 2.59, "Voronoi_volume_A3": 9.3}, "top_over_its_two_ends_eV": {"r²SCAN": [0.21, 0.21]}, "top_over_the_lowest_form_eV": {"r²SCAN": 0.21}}], "lowest_route_in_any_direction": {"hops_in_a_repeat": 2, "repeat_A": 2.83, "highest_hop": 1, "migration_barrier_eV": {"r²SCAN": 0.21, "PBEsol": 0.17, "RPBE": 0.18}}}], "at_the_interface": [{"defect": "H on a site", "searched": {"PET-MAD": {"starts": 25, "forms": 8}, "r²SCAN": {"forms": 5}}, "forms": [{"form": "A", "H": {"height_A": 0.19, "neighbours_A": {"Ti": [1.92, 1.92, 1.93]}, "next_atom_beyond_those_A": 2.67, "Voronoi_volume_A3": 14.6, "from_the_nearest_Al_site_A": 1.27}, "over_the_lowest_form_eV": {"r²SCAN": 0.0}}, {"form": "B", "H": {"height_A": 0.19, "neighbours_A": {"Ti": [1.92, 1.92, 1.92]}, "next_atom_beyond_those_A": 2.68, "Voronoi_volume_A3": 14.8, "from_the_nearest_Al_site_A": 1.32}, "over_the_lowest_form_eV": {"r²SCAN": 0.03}}, {"form": "C", "H": {"height_A": 0.19, "neighbours_A": {"Ti": [1.92, 1.93, 1.93]}, "next_atom_beyond_those_A": 2.68, "Voronoi_volume_A3": 14.8, "from_the_nearest_Al_site_A": 1.31}, "over_the_lowest_form_eV": {"r²SCAN": 0.08}}], "lowest_form_over_the_lowest_state_of_H_here_eV": {"r²SCAN": 0.57, "PBEsol": 0.69, "RPBE": 0.52}}, {"defect": "H as an interstitial", "searched": {"PET-MAD": {"starts": 127, "forms": 37, "paths": 132}, "r²SCAN": {"forms": 9, "paths": 4, "further_tops_looked_at": 7}}, "forms": [{"form": "A", "H": {"height_A": 0.41, "neighbours_A": {"Al": [1.74], "Ti": [1.85, 1.85, 1.85]}, "next_atom_beyond_those_A": 2.52, "Voronoi_volume_A3": 9.2}, "over_the_lowest_form_eV": {"r²SCAN": 0.0}}, {"form": "B", "H": {"height_A": 0.41, "neighbours_A": {"Al": [1.74], "Ti": [1.85, 1.85, 1.85]}, "next_atom_beyond_those_A": 2.52, "Voronoi_volume_A3": 9.1}, "over_the_lowest_form_eV": {"r²SCAN": 0.02}}, {"form": "C", "H": {"height_A": 0.43, "neighbours_A": {"Al": [1.73], "Ti": [1.84, 1.84, 1.85]}, "next_atom_beyond_those_A": 2.51, "Voronoi_volume_A3": 9.1}, "over_the_lowest_form_eV": {"r²SCAN": 0.02}}, {"form": "D", "H": {"height_A": 0.41, "neighbours_A": {"Al": [1.74], "Ti": [1.85, 1.85, 1.85]}, "next_atom_beyond_those_A": 2.53, "Voronoi_volume_A3": 9.2}, "over_the_lowest_form_eV": {"r²SCAN": 0.03}}, {"form": "E", "H": {"height_A": -0.04, "neighbours_A": {"Ti": [2.0, 2.01, 2.01], "Al": [2.18, 2.18, 2.18], "N": [2.38]}, "next_atom_beyond_those_A": 3.52, "Voronoi_volume_A3": 9.1}, "over_the_lowest_form_eV": {"r²SCAN": 0.12}}, {"form": "F", "H": {"height_A": -0.03, "neighbours_A": {"Ti": [2.01, 2.01, 2.01], "Al": [2.13, 2.14, 2.14], "N": [2.37]}, "next_atom_beyond_those_A": 3.51, "Voronoi_volume_A3": 8.9}, "over_the_lowest_form_eV": {"r²SCAN": 0.15}}, {"form": "G", "H": {"height_A": -0.02, "neighbours_A": {"Ti": [2.0, 2.01, 2.01], "Al": [2.1, 2.16, 2.18], "N": [2.36]}, "next_atom_beyond_those_A": 3.46, "Voronoi_volume_A3": 8.9}, "over_the_lowest_form_eV": {"r²SCAN": 0.16}}], "lowest_form_over_the_lowest_state_of_H_here_eV": {"r²SCAN": 0.0, "PBEsol": 0.0, "RPBE": 0.0}, "main_hops": [{"hop": 1, "between_forms": ["C", "G"], "atoms_that_move_A": [["H", 1.76]], "H_at_the_top": {"height_A": 0.07, "neighbours_A": {"Al": [1.72], "Ti": [1.81, 1.81]}, "next_atom_beyond_those_A": 2.43, "Voronoi_volume_A3": 9.6}, "top_over_its_two_ends_eV": {"r²SCAN": [0.41, 0.27]}, "top_over_the_lowest_form_eV": {"r²SCAN": 0.43}}, {"hop": 2, "between_forms": ["D", "E"], "atoms_that_move_A": [["H", 1.76]], "H_at_the_top": {"height_A": 0.08, "neighbours_A": {"Al": [1.7], "Ti": [1.8, 1.8]}, "next_atom_beyond_those_A": 2.43, "Voronoi_volume_A3": 9.7}, "top_over_its_two_ends_eV": {"r²SCAN": [0.4, 0.31]}, "top_over_the_lowest_form_eV": {"r²SCAN": 0.43}}, {"hop": 3, "between_forms": ["C", "F"], "atoms_that_move_A": [["H", 1.76]], "H_at_the_top": {"height_A": 0.08, "neighbours_A": {"Al": [1.71], "Ti": [1.8, 1.81]}, "next_atom_beyond_those_A": 2.43, "Voronoi_volume_A3": 9.6}, "top_over_its_two_ends_eV": {"r²SCAN": [0.43, 0.3]}, "top_over_the_lowest_form_eV": {"r²SCAN": 0.45}}, {"hop": 4, "between_forms": ["D", "G"], "atoms_that_move_A": [["H", 1.76]], "H_at_the_top": {"height_A": 0.08, "neighbours_A": {"Al": [1.7], "Ti": [1.8, 1.8]}, "next_atom_beyond_those_A": 2.42, "Voronoi_volume_A3": 9.5}, "top_over_its_two_ends_eV": {"r²SCAN": [0.43, 0.31]}, "top_over_the_lowest_form_eV": {"r²SCAN": 0.47}}], "lowest_route_along_[-101]": {"hops_in_a_repeat": 8, "repeat_A": {"[-101]": 7.06, "[1-21]": 7.34}, "highest_hop": 4, "migration_barrier_eV": {"r²SCAN": 0.47, "PBEsol": 0.39, "RPBE": 0.39}}, "lowest_route_along_[1-21]": {"hops_in_a_repeat": 8, "repeat_A": {"[-101]": 7.06, "[1-21]": 7.34}, "highest_hop": 4, "migration_barrier_eV": {"r²SCAN": 0.47, "PBEsol": 0.39, "RPBE": 0.39}}}], "result": {"in the perfect crystal": {"carried_in_r²SCAN_by": "H as an interstitial", "activation_energy_eV": {"r²SCAN": 0.21, "PBEsol": 0.17, "RPBE": 0.18}}, "along [-101]": {"carried_in_r²SCAN_by": "H as an interstitial", "activation_energy_eV": {"r²SCAN": 0.47, "PBEsol": 0.39, "RPBE": 0.39}}, "along [1-21]": {"carried_in_r²SCAN_by": "H as an interstitial", "activation_energy_eV": {"r²SCAN": 0.47, "PBEsol": 0.39, "RPBE": 0.39}}, "segregation_energy_eV_negative_if_bound": {"r²SCAN": -0.74, "PBEsol": -0.64, "RPBE": -0.61}, "easiest_top_over_the_lowest_state_in_the_perfect_crystal_eV": {"r²SCAN": -0.27, "PBEsol": -0.25, "RPBE": -0.22}, "easiest_direction_less_the_perfect_crystal_eV": {"r²SCAN": 0.25, "PBEsol": 0.22, "RPBE": 0.21}, "agreement": "The methods agree on the sign. In r²SCAN, PBEsol and RPBE the activation energy is higher along the interface. They span 0.04 eV, or 16% of the largest.", "with_the_segregation_energy_counted": {"about": "That difference plus the segregation energy is the change in the activation energy of the flux of H, while it's dilute and in equilibrium with the perfect crystal. A strongly bound one soon fills its sites, and then gains less.", "easiest_direction_less_the_perfect_crystal_eV": {"r²SCAN": -0.48, "PBEsol": -0.42, "RPBE": -0.39}, "agreement": "The methods agree on the sign. In r²SCAN, PBEsol and RPBE that flux has a lower activation energy along the interface. They span 0.09 eV, or 19% of the largest."}, "log10_rates": {"about": "The common logarithm of (kT/h) exp(−E/kT), per second, with that activation energy as E. The prefactor is assumed, and entropies and correlation are left out, so it may be off by a few powers of ten.", "at_100_C": {"easiest direction": {"r²SCAN": 6.5, "PBEsol": 7.6, "RPBE": 7.6, "spread": 1.1}, "perfect crystal": {"r²SCAN": 10.1, "PBEsol": 10.6, "RPBE": 10.5, "spread": 0.5}}, "at_400_C": {"easiest direction": {"r²SCAN": 9.6, "PBEsol": 10.2, "RPBE": 10.2, "spread": 0.6}, "perfect crystal": {"r²SCAN": 11.6, "PBEsol": 11.9, "RPBE": 11.8, "spread": 0.3}}}}, "structures": {"of": "H as an interstitial, at the interface, relaxed in r²SCAN", "cell_A": [[9.8873, 2.4465, 0.0], [-7.0623, 7.3394, 0.0], [0.0, 0.0, 23.5013]], "interface_at_z_A": 11.75, "symbols": "Al Al Al Al Al Al Al Al Al Al Al Al Al N N N N N N N N N N N N Ti Ti Ti Ti Ti Ti Ti Ti Ti Ti Ti Ti Al Al Al Al Al Al Al Al Al Al Al Al Al Al Al Al Al Al Al Al Al Al Al Al Al Al Al Al Al Al Al Al Al Al Al Al Al Al Al Al Al Al Al Al Al Al Al Al Al Al Al Al Al Al Al Al Al Al Al Al Al Al Al Al Ti Ti Ti Ti Ti Ti Ti Ti Ti Ti Ti Ti N N N N N N N N N N N N Ti Ti Ti Ti Ti Ti Ti Ti Ti Ti Ti Ti N N N N N N N N N N N N Ti Ti Ti Ti Ti Ti Ti Ti Ti Ti Ti Ti H", "lowest_form_A": [[5.38, 4.9, 22.44], [3.92, 7.62, 22.59], [9.14, 2.45, 22.59], [-1.91, 2.46, 22.46], [-3.24, 4.95, 22.46], [-4.95, 7.61, 22.44], [0.88, 2.62, 22.44], [-0.42, 4.86, 22.46], [-1.95, 7.2, 22.44], [3.79, 2.46, 22.42], [2.73, 5.01, 22.44], [1.13, 7.11, 22.59], [6.52, 2.1, 22.44], [-0.23, 4.52, 18.96], [-3.74, 8.15, 19.0], [2.59, 3.69, 19.0], [1.87, 6.55, 19.01], [-0.93, 7.37, 18.99], [5.45, 2.89, 19.0], [4.73, 5.71, 18.99], [8.29, 2.08, 19.01], [-2.31, 2.47, 18.96], [-3.04, 5.29, 18.96], [-5.85, 6.09, 19.01], [0.51, 1.65, 18.99], [-0.65, 2.91, 20.14], [-4.19, 6.48, 20.17], [2.17, 2.04, 20.16], [1.37, 4.91, 20.17], [-1.44, 5.74, 20.14], [4.96, 1.28, 20.16], [4.23, 4.07, 20.16], [0.68, 7.84, 20.14], [7.12, 3.33, 20.17], [-3.5, 3.64, 20.14], [3.51, 6.87, 20.14], [-6.95, 7.36, 20.14], [6.59, 4.06, 1.28], [5.2, 6.56, 1.3], [-6.13, 6.59, 1.35], [-0.48, 1.64, 1.29], [-1.87, 4.09, 1.29], [-3.31, 6.57, 1.27], [2.36, 1.67, 1.28], [0.99, 4.1, 1.27], [-0.44, 6.52, 1.29], [5.17, 1.63, 1.29], [3.81, 4.08, 1.29], [2.42, 6.53, 1.35], [0.92, 8.94, 1.34], [-4.69, 5.74, 3.59], [0.96, 0.84, 3.61], [-0.46, 3.27, 3.57], [-1.88, 5.73, 3.57], [-3.28, 8.18, 3.6], [2.37, 3.27, 3.6], [0.96, 5.71, 3.59], [-0.48, 8.17, 3.61], [5.18, 3.27, 3.6], [3.79, 5.71, 3.6], [2.36, 8.17, 3.61], [7.99, 3.28, 3.59], [6.6, 5.72, 3.57], [-3.29, 4.91, 5.88], [-4.7, 7.38, 5.91], [0.94, 2.47, 5.9], [-0.48, 4.9, 5.87], [-1.9, 7.36, 5.91], [3.77, 2.47, 5.96], [2.37, 4.9, 5.89], [0.93, 7.35, 5.87], [6.57, 2.47, 5.91], [5.19, 4.91, 5.92], [3.78, 7.36, 5.88], [9.41, 2.48, 5.88], [-1.89, 2.47, 5.88], [-1.91, 4.1, 8.2], [-3.31, 6.57, 8.22], [2.31, 1.68, 8.28], [0.98, 4.08, 8.15], [-0.44, 6.48, 8.17], [5.16, 1.6, 8.28], [3.82, 4.12, 8.27], [2.4, 6.54, 8.11], [0.91, 8.94, 8.12], [6.57, 4.08, 8.22], [5.2, 6.61, 8.19], [-6.16, 6.59, 8.12], [-0.55, 1.65, 8.2], [-0.29, 4.59, 10.42], [-3.68, 8.12, 10.62], [2.51, 3.68, 10.61], [1.85, 6.57, 10.68], [-0.88, 7.43, 10.64], [5.46, 2.96, 10.62], [4.67, 5.72, 10.64], [-5.83, 6.08, 10.67], [8.32, 2.12, 10.67], [-2.28, 2.51, 10.61], [-3.04, 5.27, 10.62], [0.53, 1.61, 10.64], [-4.21, 6.55, 12.86], [-0.68, 2.86, 12.86], [-1.4, 5.75, 12.86], [4.97, 1.26, 12.85], [2.15, 2.06, 12.85], [1.45, 4.92, 12.87], [0.73, 7.78, 12.87], [4.25, 4.1, 12.85], [3.55, 6.95, 12.87], [0.03, 0.02, 12.87], [7.09, 3.3, 12.86], [-3.51, 3.69, 12.86], [-2.57, 6.97, 14.03], [0.97, 3.28, 14.03], [0.26, 6.14, 14.03], [6.62, 1.66, 14.03], [3.79, 2.47, 14.03], [3.09, 5.32, 14.04], [2.38, 8.18, 14.03], [5.9, 4.51, 14.02], [-4.68, 4.92, 14.02], [1.68, 0.43, 14.03], [-1.15, 1.24, 14.03], [-1.86, 4.1, 14.03], [-3.04, 5.32, 15.24], [0.5, 1.65, 15.24], [-0.21, 4.51, 15.25], [-0.92, 7.37, 15.24], [3.32, 0.84, 15.24], [2.62, 3.69, 15.24], [1.91, 6.55, 15.25], [5.44, 2.88, 15.24], [4.73, 5.73, 15.24], [-5.86, 6.13, 15.24], [8.27, 2.06, 15.24], [-2.33, 2.46, 15.24], [-1.39, 5.73, 16.5], [2.15, 2.06, 16.51], [1.43, 4.91, 16.51], [0.73, 7.77, 16.51], [4.97, 1.25, 16.51], [4.26, 4.1, 16.51], [3.55, 6.95, 16.51], [7.09, 3.29, 16.51], [-3.51, 3.69, 16.5], [-4.21, 6.54, 16.51], [0.03, 0.02, 16.51], [-0.68, 2.87, 16.5], [-1.86, 4.09, 17.76], [-5.38, 7.75, 17.78], [0.97, 3.28, 17.77], [0.26, 6.14, 17.78], [-2.56, 6.95, 17.77], [3.79, 2.46, 17.78], [3.07, 5.32, 17.78], [6.62, 1.66, 17.78], [5.9, 4.5, 17.77], [-4.69, 4.9, 17.78], [2.38, 8.17, 17.78], [-1.15, 1.24, 17.78], [-0.21, 4.51, 12.16]], "top_of_the_easiest_route_A": [[5.38, 4.9, 22.44], [3.92, 7.62, 22.59], [9.14, 2.45, 22.59], [-1.91, 2.46, 22.46], [-3.24, 4.95, 22.46], [-4.95, 7.61, 22.44], [0.88, 2.62, 22.44], [-0.42, 4.86, 22.46], [-1.95, 7.2, 22.44], [3.79, 2.46, 22.42], [2.73, 5.01, 22.44], [1.13, 7.11, 22.59], [6.52, 2.1, 22.44], [-0.23, 4.52, 18.96], [-3.74, 8.15, 19.0], [2.59, 3.69, 19.0], [1.87, 6.55, 19.01], [-0.93, 7.37, 18.99], [5.45, 2.89, 19.0], [4.73, 5.71, 18.99], [8.29, 2.08, 19.01], [-2.31, 2.47, 18.96], [-3.04, 5.29, 18.96], [-5.85, 6.09, 19.01], [0.51, 1.65, 18.99], [-0.65, 2.91, 20.14], [-4.19, 6.48, 20.17], [2.17, 2.04, 20.16], [1.37, 4.91, 20.17], [-1.44, 5.74, 20.14], [4.96, 1.28, 20.16], [4.23, 4.07, 20.16], [0.68, 7.84, 20.14], [7.12, 3.33, 20.17], [-3.5, 3.64, 20.14], [3.51, 6.87, 20.14], [-6.95, 7.36, 20.14], [6.6, 4.06, 1.27], [5.21, 6.56, 1.3], [-6.12, 6.59, 1.35], [-0.46, 1.65, 1.29], [-1.86, 4.09, 1.29], [-3.29, 6.57, 1.27], [2.37, 1.68, 1.28], [1.0, 4.1, 1.27], [-0.43, 6.52, 1.29], [5.19, 1.63, 1.29], [3.82, 4.09, 1.29], [2.44, 6.53, 1.35], [0.93, 8.94, 1.35], [-4.67, 5.74, 3.59], [0.98, 0.86, 3.61], [-0.44, 3.28, 3.58], [-1.85, 5.74, 3.57], [-3.26, 8.19, 3.6], [2.39, 3.28, 3.6], [0.98, 5.71, 3.59], [-0.46, 8.17, 3.6], [5.2, 3.28, 3.6], [3.81, 5.72, 3.61], [2.38, 8.18, 3.62], [8.02, 3.29, 3.59], [6.62, 5.72, 3.57], [-3.26, 4.92, 5.88], [-4.67, 7.39, 5.9], [0.97, 2.49, 5.92], [-0.45, 4.91, 5.89], [-1.85, 7.37, 5.9], [3.8, 2.48, 5.95], [2.39, 4.91, 5.91], [0.96, 7.36, 5.88], [6.6, 2.48, 5.9], [5.21, 4.92, 5.92], [3.82, 7.37, 5.88], [9.44, 2.49, 5.87], [-1.86, 2.49, 5.89], [-1.85, 4.11, 8.25], [-3.25, 6.56, 8.18], [2.33, 1.7, 8.26], [0.99, 4.1, 8.23], [-0.39, 6.5, 8.2], [5.23, 1.62, 8.22], [3.85, 4.13, 8.27], [2.45, 6.56, 8.12], [0.96, 8.96, 8.12], [6.61, 4.11, 8.22], [5.25, 6.62, 8.2], [-6.1, 6.6, 8.11], [-0.52, 1.66, 8.18], [-0.26, 4.54, 10.62], [-3.48, 8.15, 10.44], [2.53, 3.66, 10.62], [1.85, 6.55, 10.67], [-0.84, 7.42, 10.65], [5.48, 2.96, 10.62], [4.67, 5.71, 10.64], [-5.87, 6.04, 10.66], [8.31, 2.12, 10.67], [-2.29, 2.51, 10.62], [-3.03, 5.29, 10.61], [0.51, 1.63, 10.63], [-4.22, 6.54, 12.86], [-0.68, 2.88, 12.86], [-1.39, 5.74, 12.86], [4.98, 1.26, 12.86], [2.14, 2.07, 12.86], [1.43, 4.91, 12.86], [0.74, 7.78, 12.87], [4.25, 4.1, 12.85], [3.55, 6.95, 12.87], [0.02, 0.02, 12.88], [7.08, 3.29, 12.86], [-3.52, 3.7, 12.86], [-2.57, 6.96, 14.02], [0.96, 3.29, 14.03], [0.26, 6.14, 14.02], [6.61, 1.66, 14.03], [3.79, 2.46, 14.03], [3.08, 5.32, 14.03], [2.38, 8.18, 14.04], [5.9, 4.51, 14.02], [-4.69, 4.9, 14.03], [1.67, 0.43, 14.05], [-1.15, 1.25, 14.03], [-1.86, 4.1, 14.02], [-3.04, 5.32, 15.23], [0.49, 1.66, 15.25], [-0.22, 4.51, 15.24], [-0.92, 7.36, 15.24], [3.32, 0.84, 15.24], [2.61, 3.69, 15.24], [1.9, 6.55, 15.24], [5.44, 2.88, 15.24], [4.73, 5.72, 15.24], [-5.86, 6.13, 15.25], [8.26, 2.06, 15.24], [-2.33, 2.47, 15.24], [-1.39, 5.73, 16.5], [2.14, 2.06, 16.51], [1.43, 4.91, 16.51], [0.73, 7.77, 16.51], [4.97, 1.25, 16.51], [4.25, 4.1, 16.51], [3.55, 6.95, 16.51], [7.09, 3.29, 16.51], [-3.51, 3.69, 16.5], [-4.21, 6.54, 16.51], [0.03, 0.02, 16.51], [-0.68, 2.87, 16.5], [-1.86, 4.09, 17.76], [-5.38, 7.75, 17.78], [0.97, 3.28, 17.78], [0.26, 6.14, 17.78], [-2.57, 6.95, 17.77], [3.79, 2.46, 17.78], [3.07, 5.32, 17.78], [6.62, 1.66, 17.78], [5.9, 4.5, 17.77], [-4.69, 4.9, 17.78], [2.38, 8.17, 17.78], [-1.15, 1.24, 17.78], [-4.45, 8.01, 11.84]]}, "run_times": ["search for forms and paths on the learned potential PET-MAD, 13 runs (108 to 162 atoms): 2 to 329 s each on 8 vCPUs (AMD EPYC, Intel Xeon).", "search for forms and paths on the learned potential PET-MAD (162 atoms): 2,272 s on 16 vCPUs (AMD EPYC).", "force constants on the learned potential PET-MAD, from which DFT's optimiser starts, 8 runs (161 to 162 atoms): 60 to 288 s each on 8 vCPUs (AMD EPYC).", "r²SCAN relaxations of forms, paths and saddles in the DFT code, 10 runs (161 to 162 atoms): 12 to 103 s each on one H100.", "r²SCAN single point, with a search for lower electronic states, in the DFT code, 14 runs (161 to 162 atoms): 37 to 48 s each on one H100.", "PBEsol stresses of the perfect crystal, for its lattice, in the DFT code (1 atoms): 4 s on 16 vCPUs (AMD EPYC).", "PBEsol single point, with a search for lower electronic states, in the DFT code, 6 runs (161 to 162 atoms): 21 to 30 s each on one H100.", "RPBE stresses of the perfect crystal, for its lattice, in the DFT code (1 atoms): 4 s on 16 vCPUs (AMD EPYC).", "RPBE single point, with a search for lower electronic states, in the DFT code, 6 runs (161 to 162 atoms): 21 to 29 s each on one H100.", "r²SCAN single point, with a search for lower electronic states, in the DFT code (161 atoms): 33 s on one H200.", "PBEsol single point, with a search for lower electronic states, in the DFT code, 2 runs (108 to 161 atoms): 13 to 21 s each on one H200.", "RPBE single point, with a search for lower electronic states, in the DFT code, 2 runs (108 to 161 atoms): 16 to 19 s each on one H200.", "r²SCAN relaxations of forms, paths and saddles in the DFT code, 4 runs (108 to 109 atoms): 53 to 282 s each on 8 vCPUs (AMD EPYC).", "r²SCAN single point, with a search for lower electronic states, in the DFT code (108 atoms): 115 s on 16 vCPUs (AMD EPYC).", "r²SCAN single point, with a search for lower electronic states, in the DFT code, 3 runs (108 to 109 atoms): 123 to 138 s each on 8 vCPUs (AMD EPYC).", "PBEsol single point, with a search for lower electronic states, in the DFT code, 3 runs (108 to 109 atoms): 55 to 62 s each on 8 vCPUs (AMD EPYC).", "RPBE single point, with a search for lower electronic states, in the DFT code, 3 runs (108 to 109 atoms): 65 to 79 s each on 8 vCPUs (AMD EPYC)."]}